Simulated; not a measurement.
{"formula": "NaY(PO4)F", "space_group": "C2/m", "property": "point defect", "of": {"defect": "Mg on Na's site"}, "method": {"name": "HSE06 supercell at one k-point, with the atoms held where r²SCAN left them after a search in PBEsol, and corrected for its size", "program": "VASP 6.6.1, with our DFT code for the band gap and the permittivities, and pydefect 0.10.1 for the correction"}, "notes": ["Charges from +1 to −1 were calculated, in a supercell of 64 atoms whose images lie 9.5 Å apart. There, at one mean-value k-point, away from Γ, VASP relaxed eleven defect structures with PBEsol, and then, with r²SCAN, the best at each charge that the defect held. A relaxation stops, often at its first step in the second functional, once it is predicted to gain under 4 meV more in the first or 8 meV in the second, and that gain is counted. One that runs out of steps may have up to 50 meV left. The size correction (after Kumagai and Oba) uses a static permittivity of 8.4 to 12.1 by axis.", "Only the nearest neighbours are listed, so longer bonds may be left out.", "The remaining notes are on the crystal's structure and ground state.", "The gap in r²SCAN is typically 20 to 30% too narrow, by our tests."], "caution": "Some of these results are doubtful; see the notes after them.", "structure": {"cell": {"a": 8.916, "b": 6.936, "c": 6.472, "beta": 105.99}, "sites": [["Na", "4g", 0, 0.205, 0], ["Y", "4i", 0.2172, 0, 0.6175], ["P", "4i", 0.346, 0, 0.2233], ["O", "4i", 0.2411, 0, 0.992], ["O", "4i", 0.4821, 0, 0.7744], ["O", "8j", 0.1938, 0.3243, 0.6544], ["F", "4i", 0.0192, 0, 0.3096]], "relaxed_in": "r²SCAN", "starting_structure": "a calculated one from the Materials Project"}, "values": {"host_band_gap_eV": 7.52, "stable_charges": [1, 0, -1], "transition_levels": [{"charges": "+1/0", "above_valence_band_eV": 6.39, "below_conduction_band_eV": 1.13}, {"charges": "0/-1", "above_valence_band_eV": 6.63, "below_conduction_band_eV": 0.89}]}, "ground_state": {"method": "r²SCAN", "program": "our DFT code", "energy_above_hull_meV_per_atom": 2, "magnetic_order": "none"}, "notes_on_the_results": {"notes": ["VASP then ran HSE06 on three of the defect's structures and on the perfect cell, with the atoms held. Those are the states that were stable in r²SCAN or might become so, and the hybrid hasn't tested any other charge. The valence-band top is the perfect cell's highest level, moved by r²SCAN's step from its k-point to the true top, and the gap of 7.5 eV is HSE06's by our DFT code.", "As the Fermi level rises through the gap, the defect's charge goes from +1 to 0, then −1. (+1/0) lies 6.39 eV above the valence-band top and 1.13 eV below the conduction-band bottom. (0/−1) lies 6.63 eV above the valence-band top and 0.89 eV below the conduction-band bottom.", "Counting from the valence-band top, the study from r²SCAN's energies, in the same gap, has (+1/0) at 6.43 eV; (0/−1) at 6.87 eV.", "At a charge of +1, it has 2 F at 2.16 Å, 6 O at 2.25 to 3.18 Å and 1 Na at 2.89 Å, where Na had 2 F at 2.42 Å, 6 O at 2.49 to 3.02 Å and 1 Na at 2.84 Å. At a charge of 0, with one unpaired electron and 45% of the atoms' spin on one Mg, it has 1 F at 2.09 Å, 3 O at 2.16 to 2.32 Å and 1 Na at 3.03 Å, where Na had 2 F at 2.42 Å, 6 O at 2.49 to 3.02 Å and 1 Na at 2.84 Å (of which 3 O are now 3.05 to 3.73 Å away and 1 F is now 3.09 Å away), and lies 0.7 Å off the site. At a charge of −1, it has 2 F at 2.68 Å, 10 O at 2.76 to 3.23 Å, 1 Na at 2.91 Å and 2 P at 3.12 Å, where Na had 2 F at 2.42 Å, 10 O at 2.49 to 3.29 Å, 1 Na at 2.84 Å and 2 P at 3.04 Å.", "HSE06 often makes so wide a gap too narrow, by a few tenths of an eV or, in the widest, by over 2 eV, so levels may lie further from one edge or both than is given, and one just inside the true gap may be missed."], "on_the_method": {"known_error": "Twenty donors' levels were 0.13 eV from measured ones on average, but the eight deeper than 0.1 eV were 0.3 off and the worst 1.2."}}, "run_times": {"this_property": ["Our DFT code, r²SCAN single point (16 atoms, 48 k-points): 9 s on 4 vCPUs (Intel Xeon).", "Our DFT code, HSE06 single point with band energies (16 atoms, 30 k-points, bands at 2 k-points): 37 s on 16 vCPUs (Intel Xeon).", "Our DFT code, r²SCAN single point with band energies (16 atoms, 100 k-points, bands at 4 k-points): 13 s on 4 vCPUs (Intel Xeon).", "Our DFT code, r²SCAN DFPT Γ-point phonons, permittivity and Born charges with their ground state (16 atoms, 48 k-points, further k-points of its own for the field's response): 28 s on 16 vCPUs (AMD EPYC).", "pydefect, finite-size charge corrections, 12 runs: 2 to 3 s each on 4 vCPUs (Intel Xeon), summing to 25 s.", "Its runs, timed or not, include those on the perfect crystal, and the semilocal search for the defect's structures."]}}